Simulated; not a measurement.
{"fragment": "HCN", "formula": "CHN", "face": "TiSi(210)", "about": "Part of a network of reactions for the thermal atomic layer deposition of TiSi on itself. The slab was cut from the crystal at rev-vdW-DF2's lattice (a = 6.520, b = 3.632, c = 4.994 Å), and is 8.2 Å thick, with its lowest 56% of atoms held and Si outermost. In rev-vdW-DF2 it had the lowest surface energy of 38 endings of 9 low-index faces that aren't polar, each in its smallest cell, at chemical potentials midway between those of the film's equilibria with its two neighbouring solids. In rev-vdW-DF2's tests of this slab with Cl, CO and an adatom, a finer k-mesh than the energies' moved an energy of adsorption by up to 0.005 eV (0.3%), a wider cell (where the site was the same) by 0.006 eV (0.4%), and more held layers by 0.03 eV (1.6%), where the percentages are of those energies' mean size.", "method": "Plane-wave PAW DFT. rev-vdW-DF2 made the structures and vibrations, from starts that learned potentials proposed, and r²SCAN+rVV10, optB88-vdW and RPBE are single points on those structures. optB88-vdW is close kin to rev-vdW-DF2, so their agreement shows little, and RPBE has no dispersion, so it binds large fragments too weakly. A star marks what is adsorbed. Each fragment is alone in its cell on a clean face, where a film that grows is crowded and rough. Energies are electronic, with no zero-point energy unless they say so. The slab is Ti32Si32, with its lowest 36 atoms held, in a cell of 0.97 nm² by 22.5 Å, with a dipole correction. Its k-mesh is 2×2 shifted for structures and 3×3 shifted for energies, which are extrapolated from a Gaussian smearing of 0.2 eV. Each energy had a search for lower electronic states. rev-vdW-DF2's also tested for a magnet, and the other methods have spin only where it found one. Free molecules and solids were relaxed in rev-vdW-DF2 too, in cells and meshes of their own, and each method has one cutoff for them and the slab. Atoms count as bonded within 1.22 times the sum of their covalent radii plus 0.1 Å, and hollows of different stacking aren't told apart. Wavenumbers are with the slab held still, so by the reduced mass the stretch of a bond to one of its atoms is too low, by up to about half where that atom is much the lighter.", "search": "The learned potential PET-MAD relaxed 40 starts, which were made by docking it at random sites. It then tried 16 changes to the lowest. Another learned potential relaxed 96 more starts. DFT relaxed 5 of the proposed structures.", "known_errors": ["Against 9 binding energies of H, O and small molecules on Ru, Rh and Ir, derived from measurements, the mean absolute error was 0.33 eV (29% of the mean size) in rev-vdW-DF2, 0.49 (43%) in r²SCAN+rVV10, 0.33 (29%) in optB88-vdW and 0.29 (25%) in RPBE. In rev-vdW-DF2, all of them were too strong. RPBE's error is mostly that of NH₃ and two alkanes, which it binds too weakly or not at all. In rev-vdW-DF2, 7 differences between them of over 0.2 eV (0.61 on average) were 25% off, and 100% had the right sign. So rev-vdW-DF2 missed our pass mark (0.2 eV and 25%, with differences under 50% off and 85% right in sign). Trends between faces are barely tested. No measured case had a halogen, a precursor or a large ligand, or was on Mo or a compound.", "A random 75 early fragments were searched again, about three times as hard and from another seed. In rev-vdW-DF2 that found a state over 0.1 eV lower (3% of a mean formation energy) in 6 of them, by at most 0.8 eV. The larger ones among them had had about 50 to 65 starts on PET-MAD, where later ones have 112."], "adsorption_energy_eV": {"reaction": "HCN(g) → HCN*", "rev-vdW-DF2": -1.82, "r²SCAN+rVV10": -1.92, "optB88-vdW": -1.73, "RPBE": -0.95, "range": "0.97 eV, 60% of their mean size (0.19 eV without RPBE)", "signs": "agree"}, "formation_energy_eV": {"reaction": "CH4(g) + NH3(g) → HCN* + 3 H2(g)", "rev-vdW-DF2": 1.39, "r²SCAN+rVV10": 1.66, "optB88-vdW": 1.37, "RPBE": 2.26, "range": "0.89 eV, 53% of their mean size (0.29 eV without RPBE)", "signs": "agree"}, "desorption": {"about": "Whole, by detailed balance with an ideal gas, assuming that every collision sticks with no barrier, on 15 sites a nm². It may react sooner. The adsorbate's atoms vibrate harmonically on a rigid slab, with imaginary modes and those under 50 cm⁻¹ raised to that, which understates the entropy of what is loosely bound.", "°C": [200, 300, 400], "rev-vdW-DF2_zero_point_change_on_adsorbing_eV": 0.06, "free_energy_of_adsorption_at_10_Pa_eV": {"rev-vdW-DF2": [-0.56, -0.3, -0.04], "r²SCAN+rVV10": [-0.66, -0.4, -0.14], "optB88-vdW": [-0.47, -0.21, 0.05], "RPBE": [0.32, 0.58, 0.83]}, "log10_rate_constant_per_s": {"rev-vdW-DF2": [-1.8, 1.5, 3.8], "r²SCAN+rVV10": [-2.9, 0.6, 3.0], "optB88-vdW": [-0.8, 2.3, 4.5], "RPBE": [7.5, 9.2, 10.4], "range": [10.4, 8.6, 7.4], "range_without_RPBE": [2.1, 1.7, 1.5]}}, "in_rev-vdW-DF2": {"bonded": "C to 1 Si and 2 Ti; N to 1 Si and 2 Ti", "bonds_to_the_slab_Å": {"C1–Si(s)": [1.99], "C1–Ti(s)": [2.18, 2.28], "N3–Si(s)": [1.76], "N3–Ti(s)": [2.11, 2.16]}, "own_bonds_Å": {"C1–H2": 1.1, "C1–N3": 1.37}, "bader_charge_e": -2.01, "bader_charges_e": {"C1": -0.42, "H2": 0.07, "N3": -1.66}, "work_function_eV": {"clean": 4.59, "with_it": 4.44}, "d_band_centre_of_the_bonded_atoms_when_clean_eV": 1.05, "largest_move_of_a_slab_atom_Å": 0.15, "wavenumbers_cm-1": "294 318 340 443 519 687 1111 1211 2989", "poses_and_their_eV_above_it_on_the_structures_mesh": [["C to 1 Si and 2 Ti; N to 1 Si and 2 Ti", 0.0], ["C to 1 Si and 2 Ti; N to 1 Si and 2 Ti", 0.15], ["C to 1 Si and 1 Ti; N to 1 Si and 2 Ti", 0.17], ["C to 1 Si and 2 Ti; N to 1 Si and 2 Ti", 0.17]], "structure_Å": "C1 0.00 0.00 0.78; H2 -0.09 -0.52 1.74; N3 0.64 1.21 0.70; Si(s) -0.71 -1.04 -0.77; Ti(s) 1.65 0.11 -0.79; Ti(s) -1.23 1.38 -0.37; Si(s) 0.92 2.81 0.03"}, "run_times": ["a search for a fragment's poses with the learned potential PET-MAD (67 atoms): 204 s on 16 vCPUs (Intel Xeon).", "relaxations with a learned potential, and not DFT (67 atoms): 10 s on one shared H100.", "rev-vdW-DF2 relaxation of a slab, 6 runs (64 to 67 atoms): 37 to 134 s each on 16 vCPUs (AMD EPYC, Intel Xeon).", "rev-vdW-DF2 single point on a slab, with a search for lower electronic states, 3 runs (64 to 67 atoms): 15 to 281 s each on 16 vCPUs (AMD EPYC, Intel Xeon).", "r²SCAN+rVV10 single point on a slab, with a search for lower electronic states, 2 runs (64 to 67 atoms): 240 to 273 s each on 16 vCPUs (Intel Xeon).", "optB88-vdW single point on a slab, with a search for lower electronic states, 2 runs (64 to 67 atoms): 27 to 37 s each on 16 vCPUs (AMD EPYC, Intel Xeon).", "RPBE single point on a slab, with a search for lower electronic states, 2 runs (64 to 67 atoms): 31 to 58 s each on 16 vCPUs (AMD EPYC, Intel Xeon).", "rev-vdW-DF2 force constants of an adsorbate by finite differences in the DFT code (67 atoms): 411 s on 16 vCPUs (Intel Xeon)."]}